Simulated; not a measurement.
{"formula": "C15H18BrNO4S", "space_group": "P2_1", "property": "relaxed structure and formation energy", "method": {"name": "r²SCAN+rVV10", "program": "dft", "known_error": "On molecular and organic crystals with hydrogen in our tests, none with a Hubbard U, it put 14 formation energies 0.1 eV per atom below their measured enthalpies, and made volumes 5% too small, on average. Its competing phases and elements may have used any of our builds. Put on one zero, their energies agreed within 0.13 meV per atom in nine of ten, but about one magnetic run in fifty ended in another state."}, "notes": ["The hull is built from a list of measured and predicted phases of these elements, in the same method. Most of those were relaxed by a learned potential and then loosely by DFT, which in a few left the potential's cell as it was.", "The formation energy leaves out zero-point energy, which matters with so much hydrogen.", "The cohesive energy is relative to free atoms, and not to free molecules.", "An organic compound can lie far above the hull and still keep, since its bonds change only over high barriers.", "The groups are judged by their atoms' distances, and leave out bonds to metals.", "A label such as C1 counts that element's sites, in the structure's order.", "The formation energy is relative to graphite, H₂ molecules, O₂ molecules, N₂ molecules, orthorhombic S₈ and solid Br₂.", "Our list of phases has no other structure of this formula, so none was compared.", "In a crystal of molecules, the gap in r²SCAN+rVV10 was typically 35 to 45% narrower than by G₀W₀ in our tests."], "structure": {"cell": {"a": 10.271, "b": 6.418, "c": 12.482, "beta": 104.1}, "sites": [["C", "2a", -0.0036, 0.0031, 0.3636], ["C", "2a", 0.0109, 0.6681, 0.7105], ["C", "2a", 0.0795, 0.3321, 0.3203], ["C", "2a", 0.0918, 1, 0.4637], ["C", "2a", 0.1096, 0.6651, 0.8214], ["C", "2a", 0.1748, 0.3327, 0.4205], ["C", "2a", 0.1816, 0.1648, 0.4919], ["C", "2a", 0.2079, 0.4508, 0.9976], ["C", "2a", 0.2897, 0.4167, 0.912], ["C", "2a", 0.2881, 0.19, 0.8741], ["C", "2a", 0.3153, 0.6451, 0.7598], ["C", "2a", 0.3465, 0.9827, 0.2325], ["C", "2a", 0.4351, 0.3487, 0.2571], ["C", "2a", 0.4846, 0.5789, 0.5934], ["C", "2a", 0.4661, 0.1198, 0.2835], ["H", "2a", 0.0742, 0.3758, 0.6589], ["H", "2a", 0.0964, 0.8698, 0.5198], ["H", "2a", 0.1289, 0.8232, 0.8535], ["H", "2a", 0.2037, 0.3114, 0.0463], ["H", "2a", 0.2419, 0.4644, 0.4424], ["H", "2a", 0.2489, 0.58, 0.0523], ["H", "2a", 0.2559, 0.1649, 0.5702], ["H", "2a", 0.2601, 0.0169, 0.7455], ["H", "2a", 0.2631, 0.0193, 0.2694], ["H", "2a", 0.3151, 0.0069, 0.1433], ["H", "2a", 0.3956, 0.4512, 0.9493], ["H", "2a", 0.3366, 0.3852, 0.2704], ["H", "2a", 0.3723, 0.8186, 0.2483], ["H", "2a", 0.399, 0.6775, 0.5567], ["H", "2a", 0.4321, 0.3791, 0.1704], ["H", "2a", 0.4569, 0.4152, 0.579], ["H", "2a", 0.4339, 0.1116, 0.4463], ["H", "2a", 0.4906, 0.9511, 0.6918], ["O", "2a", 0.2549, 0.1676, 0.7659], ["O", "2a", 0.2784, 0.7929, 0.6962], ["O", "2a", 0.3196, 0.0484, 0.94], ["O", "2a", 0.4312, 0.5451, 0.773], ["N", "2a", 0.2384, 0.5647, 0.8234], ["S", "2a", 0.0401, 0.5139, 0.9187], ["Br", "2a", 0.0728, 0.5672, 0.2259]], "relaxed_in": "r²SCAN+rVV10", "before_relaxation": {"source": "a measured one from the Crystallography Open Database", "space_group": "P2_1", "cell": {"a": 10.485, "b": 6.602, "c": 12.803, "beta": 103.81}, "sites": [["C", "2a", 0.0024, 0, 0.3572], ["C", "2a", 0.0052, 0.6606, 0.7111], ["C", "2a", 0.0834, 0.3215, 0.3201], ["C", "2a", 0.0925, 0.9888, 0.4603], ["C", "2a", 0.1017, 0.6704, 0.8184], ["C", "2a", 0.1741, 0.3262, 0.4199], ["C", "2a", 0.1778, 0.1588, 0.4907], ["C", "2a", 0.1991, 0.4633, 0.9889], ["C", "2a", 0.2758, 0.4219, 0.9049], ["C", "2a", 0.2819, 0.2134, 0.8679], ["C", "2a", 0.3072, 0.6608, 0.7607], ["C", "2a", 0.3643, 0.9944, 0.2295], ["C", "2a", 0.4443, 0.345, 0.2527], ["C", "2a", 0.4756, 0.6098, 0.6021], ["C", "2a", 0.4798, 0.1286, 0.2804], ["H", "2a", 0.0543, 0.3915, 0.6645], ["H", "2a", 0.0954, 0.8772, 0.5051], ["H", "2a", 0.1173, 0.8104, 0.8437], ["H", "2a", 0.2002, 0.3463, 0.0349], ["H", "2a", 0.2304, 0.4358, 0.4394], ["H", "2a", 0.2352, 0.5786, 0.0331], ["H", "2a", 0.2367, 0.1603, 0.5577], ["H", "2a", 0.2571, 0.0544, 0.7546], ["H", "2a", 0.2889, 0.0341, 0.2548], ["H", "2a", 0.3454, 0.0082, 0.1527], ["H", "2a", 0.3666, 0.4617, 0.9375], ["H", "2a", 0.3703, 0.3821, 0.2805], ["H", "2a", 0.3856, 0.8558, 0.2489], ["H", "2a", 0.3995, 0.6927, 0.5766], ["H", "2a", 0.4223, 0.3611, 0.176], ["H", "2a", 0.4539, 0.4707, 0.5836], ["H", "2a", 0.4555, 0.1524, 0.4307], ["H", "2a", 0.4824, 0.9305, 0.7161], ["O", "2a", 0.2511, 0.1764, 0.7647], ["O", "2a", 0.2706, 0.7968, 0.6998], ["O", "2a", 0.3117, 0.0768, 0.9307], ["O", "2a", 0.4228, 0.5548, 0.7744], ["N", "2a", 0.2286, 0.5621, 0.8194], ["S", "2a", 0.0351, 0.516, 0.9125], ["Br", "2a", 0.0807, 0.5534, 0.2308]]}}, "values": {"formation_energy_eV_per_atom": -0.265, "energy_above_hull_meV_per_atom": 194, "cohesive_energy_eV_per_atom": 4.73, "band_gap_eV": 3.87, "gap_is_direct": false, "least_direct_gap_eV": 4.0, "density_g_per_cm3": 1.62, "volume_Å3_per_atom": 9.97, "magnetic_order": "none", "covalent_groups_of_non_metals_per_formula_unit": {"C15H18BrNO4S": 1}, "dimensions_of_bonding": 0, "is_polar": true, "nearest_neighbours_Å": {"H–O": 1.01, "C–H": 1.08, "C–O": 1.22, "C–N": 1.35, "C–C": 1.39, "C–S": 1.81, "C–Br": 1.91}, "neighbours": {"C1, C4, C6 and C7": "1 H at 1.08 Å and 2 C at 1.39 to 1.40 Å (C–C–C 119 to 121°)", "C2": "3 C (1 at 1.39, 1 at 1.40 and 1 at 1.50 Å)", "C3": "2 C at 1.39 Å (122° apart) and 1 Br at 1.91 Å", "C5": "1 H at 1.09 Å, 1 N at 1.47 Å, 1 C at 1.50 Å (N–C–C 115°) and 1 S at 1.83 Å", "C8": "2 H at 1.09 Å (110° apart), 1 C at 1.53 Å and 1 S at 1.81 Å (C–C–S 105°)", "C9": "1 H at 1.10 Å, 1 N at 1.46 Å and 2 C at 1.53 Å", "C10": "2 O at 1.22 and 1.32 Å (125° apart) and 1 C at 1.53 Å", "C11": "2 O at 1.24 and 1.33 Å and 1 N at 1.35 Å", "C12, C13 and C14": "3 H at 1.09 Å and 1 C at 1.52 Å", "C15": "1 O at 1.48 Å and 3 C at 1.52 Å", "H1, H2, H3, H4, H5, H6, H7, H9, H10, H11, H12, H13, H14, H15, H16, H17 and H18": "1 C at 1.08 to 1.10 Å", "H8": "1 O at 1.01 Å, facing 1 O at 1.59 Å (O–H···O 170°)", "O1": "1 H at 1.01 Å and 1 C at 1.32 Å", "O2 and O3": "1 C at 1.22 to 1.24 Å", "O4": "2 C at 1.33 and 1.48 Å (120° apart)", "N": "3 C (1 at 1.35, 1 at 1.46 and 1 at 1.47 Å)", "S": "2 C at 1.81 and 1.83 Å (90° apart)", "Br": "1 C at 1.91 Å"}, "lowest_mixture_of_other_formulas": [{"formula": "C", "share_of_atoms": 0.338}, {"formula": "H2O", "space_group": "R-3", "share_of_atoms": 0.3, "formation_energy_eV_per_atom": -1.067, "structure_is_from": "the Materials Project"}, {"formula": "CH4", "space_group": "I-43m", "share_of_atoms": 0.188, "formation_energy_eV_per_atom": -0.258, "structure_is_from": "the Materials Project"}, {"formula": "NH4Br", "space_group": "P-43m", "share_of_atoms": 0.15, "formation_energy_eV_per_atom": -0.6, "structure_is_from": "the Materials Project"}, {"formula": "S", "share_of_atoms": 0.025}], "energy_above_that_mixture_meV_per_atom": 194}, "measured": ["Measured at an unlisted temperature: a = 10.485 Å, b = 6.602 Å, c = 12.803 Å and β = 103.81° (Song et al., RSC Adv., 2015; COD 7219628). The relaxed volume is 7.3% smaller. In the measured cell, the relaxed fractional coordinates put every atom but H within 0.24 Å of its measured place, and every H within 0.42 Å. A measured place of H is often rough, above all where it was found with X-rays, which hardly see H and put it too near the atom that it is bonded to. One C atom's nearest C in the measured crystal lies at 1.46 Å, and in the relaxed one those two lie 1.53 Å apart. One C atom's nearest O in the measured crystal lies at 1.45 Å, and in the relaxed one those two lie 1.48 Å apart. Either the calculation or the measurement may be at fault, since published coordinates are often much less sure than the cell."], "notes_on_the_results": {"notes": ["DFT reaches this structure both by itself and after a learned potential has taken the relaxation's first steps. No distortion of lower symmetry was looked for, except any that an order of spins or orbitals brings, so the crystal may be unstable against one.", "Its volume ends 7% smaller than in the measured structure from which it began. The calculation leaves out thermal and zero-point expansion.", "The strongest bonds, judged by their lengths, form separate C₁₅H₁₈O₄NSBr groups, and the shortest contact between those is H–O at 1.59 Å. Between atoms other than H it is O–O at 2.59 Å.", "No moments survive from a start with parallel spins.", "The band gap is indirect, from the zone-boundary point k = (0.5, 0, 0) to a point near k = (0.01, 0.35, −0.49). The least direct gap lies at a point near k = (0, 0.19, 0.48). Here k is in the reciprocal axes of the conventional cell."]}, "run_times": {"relaxation_and_ground_state": ["The learned potential PET-MAD, first guess at the structure, which DFT may not use (80 atoms): 60 s on 4 vCPUs (AMD EPYC).", "r²SCAN+rVV10 single point, 2 runs (80 atoms, 12 k-points, spin-polarised): 29 to 41 s each on 16 vCPUs (Intel Xeon).", "r²SCAN+rVV10 relaxation, 3 runs (80 atoms): from 23 s (48 k-points, 2 steps) to 60 s (12 k-points, 14 steps) on 16 vCPUs (AMD EPYC), summing to 2.0 min.", "r²SCAN+rVV10 single point with band energies, 3 runs (80 atoms, 12 k-points): from 32 s (bands at 48 k-points) to 2.0 min (bands at 75 k-points) on 16 vCPUs, summing to 3.1 min.", "Together these used 1.8 vCPU-hours."]}}